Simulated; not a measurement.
{"formula": "V2MoMnB4", "space_group": "Pmm2", "property": "magnetocrystalline anisotropy and orbital moments", "method": {"name": "r²SCAN with spin–orbit coupling, in the projected form, by second variation, summed by tetrahedra", "program": "dft", "known_error": "On 20 ferromagnetic metals in our tests, given their measured structures and orders, it had the measured easy direction for 16 and the anisotropy constant within a factor of two for 10, but another order can reverse its sign. r²SCAN has no unique form for spins that can tilt. On 60 random magnets with small cells, in the DFT code but with smearing, older PAW data and coarser k-meshes, the spin–orbit part in its multicollinear form, which we trust less, differed from the projected form's by a median of 21%, and had the other sign for 6. In the projected form, second variation came within 10% of self-consistent runs for 56 of the 58 of those that had both."}, "notes": ["The anisotropy is for 0 K, and includes the dipolar energy. We haven't tested the orbital moments against measurements.", "An element's sites are numbered as they come in the structure.", "The remaining notes are on the crystal's structure and ground state.", "r²SCAN can give a metal moments that are too large, or that the real one lacks, and can choose the wrong order."], "structure": {"cell": {"a": 2.989, "b": 3.071, "c": 8.058}, "sites": [["V", "1a", 0, 0, 0], ["V", "1b", 0, 0.5, 0.4888], ["Mo", "1c", 0.5, 0, 0.7009], ["Mn", "1d", 0.5, 0.5, 0.2069], ["B", "1a", 0, 0, 0.2817], ["B", "1b", 0, 0.5, 0.7965], ["B", "1c", 0.5, 0, 0.4056], ["B", "1d", 0.5, 0.5, 0.9232]], "relaxed_in": "r²SCAN", "starting_structure": "a calculated one, made by putting other elements into a structure from the Materials Project or the Crystallography Open Database and relaxing it with the learned potential PET-OMat"}, "values": {"anisotropy_constant_MJ_per_m3": 0.075, "anisotropy_energy_meV_per_magnetic_atom": 0.035, "easy_axis": "a", "hard_axis": "b", "direction_is_clear_of_the_k_point_error": true, "orbital_moments_μB": {"spins along a": {"V1": -0.004, "V2": -0.007, "Mo": -0.002, "Mn": 0.016}, "spins along c": {"V1": -0.001, "V2": -0.006, "Mo": -0.002, "Mn": 0.01}}}, "ground_state": {"method": "r²SCAN", "program": "dft", "energy_above_hull_meV_per_atom": 22, "magnetic_order": "antiferromagnetic"}, "notes_on_the_results": {"notes": ["In the calculated order, spins are parallel out to 6.83 Å, and opposed in all of the Mn–Mn pairs at 8.06 Å and in none at 8.57 Å. The real crystal's pattern can be another.", "Spin–orbit coupling is added to the collinear state by second variation. In r²SCAN the spin moments within atomic spheres are V1 ±0.20, Mn ±2.51, B1 ±0.05 μB.", "The easiest direction is a. Spins along c cost 0.0346 meV per magnetic atom more, and along b, the hardest, 0.0571. The barrier between the first two is K = 0.075 MJ/m³, to within about 0.009 from the k-points and how they are summed.", "In meV per magnetic atom, the energy along c less that along a is made of −0.047 from spin–orbit coupling in second variation with smearing, +0.005 from removing the smearing and +0.076 from the dipolar fields between the atoms (without a sample's shape). Half the change in each element's spin–orbit energy is V +0.026, Mo +0.021, Mn −0.095, B +0.000. That splits what two elements cause together equally between them, and would add up to the first part if second order were exact.", "Orbital moments are means over a site's atoms, projected on orthogonalised (Löwdin) atomic orbitals, in second variation, and positive where parallel to the atom's spin.", "The dipolar part is summed over the spin density of the run without spin–orbit coupling. It leaves out each atom's field on itself, taking an atom to be all the points that lie nearest to it. With touching spheres as the atoms, it would be +0.077 meV per magnetic atom, in place of +0.076.", "In its projected form, r²SCAN sees the spin density only along the direction that is being tested, so a tilt of the spins away from that direction has no exchange field.", "The finest k-mesh has 2,240 points. The directions' energies are summed on it by tetrahedra, which have no smearing but converge more slowly with the k-mesh. The density, the spin and orbital moments and the elements' shares have a Gaussian smearing of 0.1 eV. The PAW data and the cutoff, of 528 eV, are the defaults of the DFT code."]}, "run_times": {"this_property": ["r²SCAN single point (16 atoms, 280 k-points, spin-polarised): 31 s on 4 vCPUs (Intel Xeon).", "NumPy and SciPy, dipolar sum over the spin density: 6 s on 4 vCPUs (Intel Xeon).", "r²SCAN single point with force-theorem magnetic anisotropy, continued from the converged state (16 atoms, 280 k-points, 2,240-point k-mesh for the non-self-consistent bands, spin-polarised): 11 min on 4 vCPUs (Intel Xeon).", "Together these used 45 vCPU-minutes."]}}